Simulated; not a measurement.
{"formula": "Ag2CoF6", "space_group": "P2_1/c", "property": "magnetic ordering temperature, exchange couplings and magnons", "method": {"name": "r²SCAN+U (U = 2.3 eV on Co) fit to collinear orders' energies, with a classical Monte Carlo", "program": "The DFT code and UppASD 6.0.2", "known_error": "On oxides and fluorides with a U it was mostly too low, and came within a quarter of the measured ordering temperature for 7 of 9 in our first test but only 1 of 11 in a second, where it gave 0.1 to 2 times the measured one, and it was far too high for a ferromagnetic iodide."}, "notes": ["The Curie–Weiss temperature is much rougher than an ordering temperature, and can have the wrong sign where couplings compete.", "A coupling's neighbours are the number of such pairs that an atom of its first site has, on average.", "With a U the couplings and magnons may still be too strong. Classical spins order too low, which can hide that in the temperature.", "The remaining notes are on the crystal's structure and ground state.", "A non-collinear magnetic order, of which none was calculated, may be lower.", "r²SCAN+U can choose the wrong magnetic order, or give one to a crystal that really has none."], "caution": "Some of these results are doubtful; see the notes after them.", "values": {"neel_temperature_K": 17, "mean_field_temperature_K": 222, "curie_weiss_temperature_K": 11, "model_keeps_the_order": true, "magnon_bandwidth_meV": 471, "fastest_magnon_speed_km_per_s": 1.8, "mean_spins_with_what_they_induce_μB": {"Ag": 0.5, "Co": 4.0}, "chief_couplings": [{"pair": "Ag–Co", "distance_Å": 3.25, "neighbours": 1, "spins": "parallel", "J_meV": 5.7}, {"pair": "Ag–Co", "distance_Å": 3.41, "neighbours": 1, "spins": "opposed", "J_meV": -1.8}, {"pair": "Ag–Co", "distance_Å": 4.11, "neighbours": 1, "spins": "parallel", "J_meV": -1.7}, {"pair": "Ag–Ag", "distance_Å": 3.54, "neighbours": 1, "spins": "parallel", "J_meV": 56.2}]}, "structure": {"cell": {"a": 5.527, "b": 8.492, "c": 6.516, "beta": 123.5}, "sites": [["Ag", "4e", 0.296, 0.1196, 0.7133], ["Co", "2a", 0, 0, 0], ["F", "4e", 0.0866, 0.018, 0.3393], ["F", "4e", 0.2169, 0.6797, 0.5868], ["F", "4e", 0.3404, 0.1244, 0.0758]], "relaxed_in": "r²SCAN+U (U = 2.3 eV on Co)", "starting_structure": "a calculated one from the Alexandria database"}, "ground_state": {"method": "r²SCAN+U", "program": "dft", "energy_above_hull_meV_per_atom": 64, "magnetic_order": "antiferromagnetic"}, "notes_on_the_results": {"notes": ["The couplings are from the energies of collinear orders, with the relaxed crystal held. 24 runs were made, in cells of up to 36 atoms, of which 5 are left out, for moments that changed their sizes or directions. The k-meshes have 40 to 90 points.", "They are fitted to E = −Σ J e·e over pairs of unit vectors, so a positive J favours parallel spins. There are 7 couplings, out to 4.1 Å, which take in those of longer bonds. Of the couplings, 3 are too small to tell from none, and taken as none. The fit misses the energies by 1.1 meV per spin, where those energies span 45 meV per spin. So large a misfit could hide weak couplings that matter, so the results are rough. Divalent silver is like divalent copper, for which KCuF₃ came out over four times too warm, and it has hardly been tested here.", "All of one atom's couplings add up to: Ag +61.9, Co +11.4 meV. In such a sum each counts as positive where it favours this order. In the model, parallel spins lie 2.3 meV per spin above this order, with the structure held.", "In the model this order is stable against every small turn, so no spiral, canting or other order lies lower.", "In one direction its order has next to no stiffness, since its layers or chains are hardly coupled or since couplings cancel, and a lone layer or chain of such spins never quite orders. So the Monte Carlo's figure is only an estimate: the temperature at which the order spreads across the finite sample that was simulated, or across one of its layers. Whether and where the real crystal orders would depend on its anisotropy and on quantum fluctuations, which are left out.", "The magnons are from linear spin-wave theory without anisotropy. The long waves' speed in the slowest direction couldn't be settled. The highest magnons lie above this calculation's gap of about 0.41 eV, though the theory assumes that they lie far below the electrons' own excitations. So their bandwidth may be far too high.", "With the same couplings, quantum spins that all had one S would have mean-field and Curie–Weiss temperatures (S + 1)/S times as large as these classical ones. But the model's moments differ in size, and if the real spins do too, no such factor holds.", "The remaining notes are on the crystal's structure and ground state.", "Another structure of this formula, one built by analogy with a form of Ag₂RhF₆, in space group P4_2/mnm, lies 40 meV per atom below the crystal.", "The crystal has moments on Ag, which has no U, and in our tests on such compounds the gap in r²SCAN+U was typically a third of HSE06's."]}, "run_times": {"this_property": ["r²SCAN+U single point, 24 runs (spin-polarised): from 14 s (18 atoms, 90 k-points) to 59 s (36 atoms, 40 k-points) on 16 vCPUs (AMD EPYC), summing to 12 min.", "UppASD, classical Heisenberg Monte Carlo temperature scan with the model's ground state and spin waves (12 spins and 28 couplings per cell, supercells of some thousands of spins): 55 s on 16 vCPUs (AMD EPYC).", "Together these used 3.6 vCPU-hours."]}}